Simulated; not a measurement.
{"formula": "Mn3NiN", "space_group": "Pm-3m", "property": "surface energy and work function", "of": {"face": "(1 1 1)", "terminations": ["Mn3Ni, with N at 1.12 Å beneath it as cut", "N, with Mn3Ni at 1.12 Å beneath it as cut"]}, "method": {"name": "r²SCAN on a slab", "program": "dft", "known_error": "In our r²SCAN tests on four faces of Fe and Ni, work functions were 0.25 to 1.0 eV too low, and Fe's mean surface energy matched measurement; other magnets' are untested."}, "notes": ["The slab was started in the crystal's magnetic order, and no other was tried at the face.", "The surface stress is rough: in our test on one face of a metal, it went from 0.8 to 1.9 N/m with the mesh and the thickness.", "The moments are sizes, for each element's outermost atoms, however deep those lie. Each is within a sphere whose radius is about 0.4 of its atom's shortest bond, so a change in that bond at the face changes the value by that alone.", "The slab's two sides differ, so its energy and stress are their means, and any pair of numbers is in the order of the terminations.", "The slab is bare and stoichiometric. A learned potential (PET-OMat) chose its cut and starting positions, from which r²SCAN relaxed it, with its middle held. A reconstruction may have been missed, and no other thickness was tried.", "The remaining notes are on the crystal's structure and ground state.", "r²SCAN can give a metal moments that are too large, or that the real one lacks, and can choose the wrong order.", "r²SCAN's large moments on Mn made several metals' volumes over 5% too large in our tests."], "caution": "The crystal's structure or ground state is in some doubt; see the notes after the results.", "values": {"mean_surface_energy_J_per_m2": 1.85, "work_function_eV": [4.5, 5.26], "mean_tensile_surface_stress_averaged_over_directions_N_per_m": 0.9, "outer_atoms_move_out_from_slab_middle_A": [{"Mn": {"least": -0.1, "greatest": 0.12}, "Ni": -0.2}, {"N": -0.14}], "moment_within_spheres_of_topmost_atoms_μB": [{"Mn": 3.47, "Ni": 0.54}, {"Mn": 2.92, "Ni": 0.45}], "their_moment_within_spheres_in_the_crystal_μB": [{"Mn": 3.01, "Ni": 0.42}, {"Mn": 3.01, "Ni": 0.42}]}, "structure": {"cell": {"a": 3.88}, "sites": [["Mn", "3c", 0, 0.5, 0.5], ["Ni", "1a", 0, 0, 0], ["N", "1b", 0.5, 0.5, 0.5]], "relaxed_in": "r²SCAN", "starting_structure": "a measured one from the Crystallography Open Database", "slab": {"atoms": 50, "thickness_A": 11.2, "surface_cell": {"a": 5.51, "b": 9.47, "gamma": 90.0}}}, "ground_state": {"method": "r²SCAN", "program": "dft", "energy_above_hull_meV_per_atom": 53, "magnetic_order": "antiferromagnetic"}, "notes_on_the_results": {"notes": ["The cut breaks 23.0 Mn–Mn (2.70 to 2.78 Å), 23.0 Mn–Ni (2.70 to 2.78 Å) and 11.5 Mn–N (1.92 to 1.95 Å) bonds per nm², for the two new faces together.", "Another cut of this face gives 1.83 J/m².", "The remaining notes are on the crystal's structure and ground state.", "In its magnetic order, a distortion strains the crystal by up to 0.8% and shifts atoms by up to 0.06 Å, which is averaged out in the structure that is given."]}, "run_times": {"this_property": ["The learned potential PET-OMat, first guess at the structure, which DFT may not use (10 atoms): 8 s on 4 vCPUs (Intel Xeon).", "The learned potential PET-OMat, screening and relaxations of candidate slabs, 3 runs (at most 96 atoms): from 50 s (1 face) to 3.3 min (7 faces) on 16 vCPUs, summing to 5.2 min.", "r²SCAN relaxation in a fixed cell, 5 runs (spin-polarised, cell with vacuum): from 73 s (40 atoms, 35 k-points, 5 steps) to 9.9 min (50 atoms, 28 k-points, 10 steps) on 16 vCPUs (AMD EPYC), summing to 20 min.", "r²SCAN single point, 8 runs (spin-polarised): from 22 s (10 atoms, 1,764 k-points) to 5.0 min (50 atoms, 60 k-points, cell with vacuum) on 16 vCPUs (AMD EPYC), summing to 17 min.", "Together these used 11 vCPU-hours.", "These runs were for 5 cuts of its faces together."]}}